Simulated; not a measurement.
{"formula": "RbAuCl2", "space_group": "R-3m", "property": "Mössbauer parameters", "of": {"nucleus": "197Au"}, "method": {"name": "r²SCAN+rVV10", "program": "dft", "known_error": "Those of linear gold(I) were 11 to 38% too small, and those of square-planar gold(III) up to 1.9 mm/s off, most of all where the measured one is near zero."}, "notes": ["Spin–orbit coupling is left out, which can move the gradients at and beside Au. In our tests it moved some heavy elements' by next to nothing, and Bi's in Bi₂Se₃ by over half.", "The remaining notes are on the crystal's structure and ground state.", "In our tests on compounds of Rh, Ir, Pd, Pt or Au with oxygen or a halogen, the gap in r²SCAN+rVV10 was typically 30 to 50% narrower than HSE06's, which may itself be too wide.", "With spin–orbit coupling a gap in r²SCAN+rVV10 is usually too narrow, so it needn't be nearer the real one than the gap without."], "values": {"sites": {"Au": {"isomer_shift_mm_per_s": null, "quadrupole_splitting_mm_per_s": -4.21, "Vzz_1e21_V_per_m2": -39.7, "asymmetry": 0, "Vzz_axis": "along c (towards a neighbouring Cl)"}}}, "structure": {"cell": {"a": 5.136, "c": 21.629}, "sites": [["Rb", "3a", 0, 0, 0], ["Au", "3b", 0, 0, 0.5], ["Cl", "6c", 0, 0, 0.3952]], "relaxed_in": "r²SCAN+rVV10", "starting_structure": "a calculated one from the Alexandria database"}, "ground_state": {"method": "r²SCAN+rVV10", "program": "dft", "energy_above_hull_meV_per_atom": 136, "magnetic_order": "none"}, "notes_on_the_results": {"notes": ["The parameters are for atoms at rest. Velocities are for the γ ray of 77.3 keV. The splitting has the sign of eQVzz, for the ground level's tabulated quadrupole moment Q of +547 mb (Stone, IAEA, INDC(NDS)-0833, 2021).", "At Au the isomer shift comes out as +0.66 mm/s.", "By Löwdin's projections in the DFT code, Au's d orbitals hold 9.69 electrons, and dxy + dx²−y² − (dxz + dyz)/2 − dz² is +0.29, with z along the axis of Vzz. These counts move charge from anions to cations, so they compare only between sites with like neighbours, and to about 0.03 electron. A positive imbalance makes Vzz more positive, but uneven p orbitals, which aren't counted, often outweigh it.", "The isomer shift is against a source in Pt, from the density at the nucleus by a straight line that is fitted to the measured shifts of 12 sites. It misses those by nearly a fifth of their range, so the shift isn't given as a value."]}, "run_times": {"this_property": ["r²SCAN+rVV10 single point with electric field gradients (4 atoms, 256 k-points): 15 s on 4 vCPUs (Intel Xeon).", "r²SCAN+rVV10 single point (4 atoms, 256 k-points): 8 s on 4 vCPUs (AMD EPYC).", "Together these used 92 vCPU-seconds."]}}